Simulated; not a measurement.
{"formula": "SrAu2InGa", "space_group": "P4/nmm", "property": "electric field gradients and quadrupole couplings", "method": {"name": "r²SCAN", "program": "dft", "known_error": "These runs use's own PAW data, which differ from the ground state's."}, "notes": ["The gradients are for atoms at rest. Vzz is the tensor's principal value of largest size. A coupling is the size of eQVzz/h, for the isotope's tabulated quadrupole moment Q (Stone, IAEA, INDC(NDS)-0833, 2021). A site's number counts its element's sites in the structure's order.", "Spin–orbit coupling is left out, which can move the gradients at and beside Au and In. In our tests it moved some heavy elements' by next to nothing, and Bi's in Bi₂Se₃ by over half."], "caution": "Some of these results are doubtful; see the notes after them.", "values": {"sites": {"Sr": {"Vzz_1e21_V_per_m2": 0.61, "asymmetry": 0.0, "isotope": "87Sr", "quadrupole_coupling_size_MHz": 4.51, "highest_NQR_line_MHz": 0.752}, "Au1": {"Vzz_1e21_V_per_m2": -0.78, "asymmetry": 0.0, "Vzz_axis": "along c", "isotope": "197Au", "quadrupole_coupling_size_MHz": 10.4, "highest_NQR_line_MHz": 5.18}, "Au2": {"Vzz_1e21_V_per_m2": 3.7, "asymmetry": 0.0, "Vzz_axis": "along c (towards a neighbouring In)", "isotope": "197Au", "quadrupole_coupling_size_MHz": 48.9, "highest_NQR_line_MHz": 24.5}, "In": {"Vzz_1e21_V_per_m2": -0.28, "asymmetry": 0.0, "isotope": "115In", "quadrupole_coupling_size_MHz": 5.29, "highest_NQR_line_MHz": 0.882}, "Ga": {"Vzz_1e21_V_per_m2": -2.08, "asymmetry": 0.0, "isotope": "69Ga", "quadrupole_coupling_size_MHz": 8.58, "highest_NQR_line_MHz": 4.29}}}, "structure": {"origin_choice": 2, "cell": {"a": 4.649, "c": 10.787}, "sites": [["Sr", "2c", 0.25, 0.25, 0.2594], ["Au", "2a", 0.75, 0.25, 0], ["Au", "2c", 0.25, 0.25, 0.6115], ["In", "2c", 0.25, 0.25, 0.8648], ["Ga", "2b", 0.75, 0.25, 0.5]], "relaxed_in": "r²SCAN", "starting_structure": "a calculated one from the Open Quantum Materials Database"}, "ground_state": {"method": "r²SCAN", "program": "dft", "energy_above_hull_meV_per_atom": 38, "magnetic_order": "none"}, "notes_on_the_results": {"notes": ["At Au1, a coarser mesh of k-points changes the gradient by 21%.", "At Au2, a coarser mesh of k-points changes the gradient by 9%.", "By Löwdin's projections in the DFT code, Au1's d orbitals hold 9.67 electrons, and dxy + dx²−y² − (dxz + dyz)/2 − dz² is +0.01, with z along the axis of Vzz; Au2's d orbitals hold 9.56 electrons, and dxy + dx²−y² − (dxz + dyz)/2 − dz² is −0.04, with z along the axis of Vzz. These counts move charge from anions to cations, so they compare only between sites with like neighbours, and to about 0.03 electron. A positive imbalance makes Vzz more positive, but uneven p orbitals, which aren't counted, often outweigh it.", "The gradient at Au1 and Au2 is less sure than the known error says. Those of linear gold(I) were 11 to 38% too small, and those of square-planar gold(III) up to 1.9 mm/s off, most of all where the measured one is near zero.", "At Sr, In and Ga, a coarser mesh of k-points may change the gradient by up to a quarter, or by 0.04 × 10²¹ V/m² where it is small."]}, "run_times": {"this_property": ["r²SCAN single point with electric field gradients (10 atoms, 1,620 k-points): 77 s on 4 vCPUs (Intel Xeon).", "r²SCAN single point with electric field gradients on a coarser k-mesh as a check (10 atoms, 784 k-points): 61 s on 4 vCPUs (Intel Xeon).", "r²SCAN single point (10 atoms, 384 k-points): 35 s on 4 vCPUs (Intel Xeon).", "Together these used 12 vCPU-minutes."]}}